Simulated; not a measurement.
{"formula": "Pa6BCl15", "space_group": "Im-3m", "property": "refractive index and optical absorption", "method": {"name": "r²SCAN+rVV10 by independent particles, moved to HSE06's gap, without excitons, local fields, phonons or spin–orbit coupling", "program": "dft", "known_error": "We have no test on magnets, and in our tests on 54 other crystals with direct gaps over 1.2 eV, it missed the refractive index measured below the gap by 3% on average."}, "notes": ["In a magnet one shift for all transitions is crude, and those within an ion's own shell, which colour many such crystals, are missing. Its magnetic order, with its orbitals, has less symmetry than the given structure, and so adds to any difference between polarisations. Domains, or warmth, would average that part out. With Pa, spin–orbit coupling could lower the edge by anything from almost nothing to about 1.2 eV, and no value from this spectrum is corrected for that. If p, d or f levels of Pa form a band edge, spin–orbit coupling mixes them, which can brighten a weak or forbidden transition, though not one that parity forbids, and can shrink the spread between polarisations. r²SCAN+rVV10 misplaces the f levels of Pa, so the transitions from or to them are unreliable.", "Spin–orbit coupling, which is left out, splits a partly filled f shell, and may change the gap and this spectrum markedly.", "The onsets share the error of HSE06's gap. We have no test on such magnets, and in our tests on four magnetic dioxides of actinides HSE06 missed the measured gap by 0.3 eV on average.", "The remaining notes are on the crystal's structure and ground state.", "Few compounds of Pa have been made, so a missing competing phase is likelier than usual.", "A partly filled 5f shell has several states in r²SCAN, and a calculation can end in one that is up to 0.1 eV per atom above the lowest, with another gap and another ranking of the magnetic orders.", "r²SCAN puts the filled 5f levels of protactinium too high and the empty ones too low, so the real gap may be much wider than r²SCAN's, as it was by 1.5 to 2 eV in our tests of three dioxides.", "The ground state's band edges weren't searched for again with spin–orbit coupling, so its gap with that may be too wide. The ground state's two gaps alone don't show whether spin–orbit coupling has inverted the bands.", "With spin–orbit coupling a gap in r²SCAN+rVV10 is usually too narrow, unless the bands are inverted, so it needn't be nearer the real one than the gap without.", "r²SCAN+rVV10 can choose the wrong magnetic order, or give one to a crystal that really has none."], "caution": "Some of these results are doubtful; see the notes after them.", "values": {"refractive_index_at_long_wavelengths": 2.64, "electronic_permittivity": 6.98, "refractive_index_at_589_nm": 2.13, "abbe_number": null, "onset_of_direct_absorption_at_1_per_μm_eV": 0.83, "onset_above_band_gap_eV": 0.07, "onset_of_direct_absorption_at_10_per_μm_eV": 1.01, "direct_absorption_at_589_nm_per_μm": 12, "efficiency_of_an_ideal_solar_cell_0.5_μm_thick_by_direct_absorption_percent": 24.0}, "structure": {"cell": {"a": 10.716}, "sites": [["Pa", "12e", 0.2404, 0, 0], ["B", "2a", 0, 0, 0], ["Cl", "6b", 0, 0.5, 0.5], ["Cl", "24h", 0, 0.2538, 0.2538]], "relaxed_in": "r²SCAN+rVV10", "starting_structure": "a calculated one from the Alexandria database"}, "ground_state": {"method": "r²SCAN+rVV10", "program": "dft", "energy_above_hull_meV_per_atom": 84, "magnetic_order": "antiferromagnetic"}, "notes_on_the_results": {"notes": ["Every transition is moved up by 0.23 eV, which makes the least direct gap 0.78 eV, as in HSE06. That is also its band gap, to within 0.02 eV.", "The transition across r²SCAN+rVV10's least direct gap is forbidden or nearly so: its Kane energy 2|p|²/m is under 0.01 eV. The first transition at that point whose mean Kane energy is 1 eV or more lies 3.01 eV higher.", "Some polarisation reaches 1 per μm at 0.80 eV, and at 1.04 eV all of them do, a spread of 0.24 eV.", "Up to 8 eV, the mean ε₂, smoothed by 0.1 eV, has 5 peaks, of which the lowest in energy and the most prominent are 6.4 at 1.4 eV, 3.5 at 4.2 eV, 4.2 at 5.3 eV and 4.1 at 7.6 eV.", "Light of 589 nm lies above the direct gap, so the index there is the real part of a complex one, which we haven't tested and which can change fast with the wavelength. The mean index doesn't rise from 656 nm to 486, where it is 1.97 and 1.80, so it has no Abbe number.", "Sunlight (AM1.5G) offers 56.6 mA/cm² above the band gap of 0.77 eV, of which a film 500 nm thick on a mirror, with no reflection at its front, absorbs 53.8. With only the radiative loss of a perfect absorber with that gap, a film's efficiency would be 24.0%.", "The order of its spins splits polarisations that the given structure makes alike, so the spread of the onsets is unsure, and the birefringence may owe something to that order.", "Where absorption is strong near so narrow a direct gap, a small error in that gap changes the index greatly, even at long wavelengths. So the index, the permittivity and any birefringence may be far off.", "The remaining notes are on the crystal's structure and ground state.", "The ground state's moments on protactinium are the spins alone, without the orbital moments that spin–orbit coupling brings. The real moments on protactinium, and their order, may be quite different, or they may vanish.", "In its magnetic order, a distortion strains the crystal by up to 0.3% and shifts atoms by up to 0.05 Å, which is averaged out in the structure that is given."]}, "run_times": {"this_property": ["HSE06 single point with band energies, 2 runs (44 atoms, 4 k-points, bands at 4 k-points, spin-polarised): 12 to 21 min each on 32 vCPUs.", "PBEsol+U single point, with its SCF unconverged (44 atoms, 3 k-points, spin-polarised): 19 min on 4 vCPUs (Intel Xeon).", "PBEsol+U single point, with its SCF unconverged (44 atoms, 3 k-points, spin-polarised): 11 min on 16 vCPUs (Intel Xeon).", "PBEsol+U single point, 2 runs (44 atoms, 3 k-points, spin-polarised): 1.9 to 10 min each on 16 vCPUs.", "PBEsol+U single point (44 atoms, 3 k-points, spin-polarised): 1.8 min on 4 vCPUs (AMD EPYC).", "PBEsol+U search for the lowest filling of the orbitals (44 atoms, 3 k-points, spin-polarised, light settings): 9.4 min on 16 vCPUs (Intel Xeon).", "r²SCAN+rVV10 single point with independent-particle optics (44 atoms, 32 k-points, 361 empty bands, k·p interpolation between the k-points, spin-polarised): 42 min on 32 vCPUs (AMD EPYC).", "r²SCAN+rVV10 single point with independent-particle optics (44 atoms, 32 k-points, 1 k-point for the optics, 211 empty bands, spin-polarised): 6.6 min on 16 vCPUs (AMD EPYC).", "Together these used 52 vCPU-hours."]}}